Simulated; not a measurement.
{"formula": "C16H13NO3S", "space_group": "P-1", "property": "band gap", "method": {"name": "HSE06, without phonons or spin–orbit coupling, but for the values that name the coupling", "program": "dft", "known_error": ""}, "notes": ["Coordinates of k are in the reciprocal axes of the conventional cell."], "structure": {"cell": {"a": 8.799, "b": 9.172, "c": 9.241, "alpha": 67.02, "beta": 78.45, "gamma": 73.86}, "sites": [["C", "2i", 0.0433, 0.4392, 0.2014], ["C", "2i", 0.0445, 0.6692, 0.2837], ["C", "2i", 0.1038, 0.2834, 0.1999], ["C", "2i", 0.1179, 0.5049, 0.2739], ["C", "2i", 0.187, 0.9676, 0.6604], ["C", "2i", 0.2179, 0.9197, 0.8181], ["C", "2i", 0.2236, 0.8552, 0.5882], ["C", "2i", 0.2418, 0.1919, 0.2721], ["C", "2i", 0.2601, 0.4135, 0.3387], ["C", "2i", 0.2786, 0.7596, 0.9021], ["C", "2i", 0.288, 0.6887, 0.669], ["C", "2i", 0.3118, 0.6414, 0.831], ["C", "2i", 0.3223, 0.2561, 0.34], ["C", "2i", 0.367, 0.4743, 0.914], ["C", "2i", 0.3733, 0.4271, 0.6761], ["C", "2i", 0.3977, 0.3666, 0.8371], ["H", "2i", 0.0444, 0.7643, 0.1665], ["H", "2i", 0.0648, 0.4889, 0.853], ["H", "2i", 0.0795, 0.3255, 0.6655], ["H", "2i", 0.0448, 0.232, 0.1452], ["H", "2i", 0.1084, 0.6965, 0.3562], ["H", "2i", 0.1332, 0.0923, 0.5957], ["H", "2i", 0.1933, 1.0096, 0.8733], ["H", "2i", 0.3013, 0.7223, 0.0239], ["H", "2i", 0.32, 0.4672, 0.3902], ["H", "2i", 0.3832, 0.4338, 0.038], ["H", "2i", 0.4001, 0.3422, 0.6145], ["H", "2i", 0.4297, 0.1829, 0.3949], ["H", "2i", 0.44, 0.2373, 0.8966], ["O", "2i", 0.1873, 0.9, 0.4343], ["O", "2i", 0.2657, 0.9676, 0.1561], ["O", "2i", 0.4652, 0.9277, 0.3335], ["N", "2i", 0.3198, 0.5814, 0.5936], ["S", "2i", 0.3066, 0.9884, 0.288]], "relaxed_in": "r²SCAN+rVV10", "starting_structure": "a measured one from the Crystallography Open Database"}, "values": {"band_gap_eV": 3.98, "gap_type": "direct", "valence_top_at": "zone-boundary point k = (0.5, 0, 0.5)", "conduction_bottom_at": "zone-boundary point k = (0.5, 0, 0.5)", "least_direct_gap_eV": 3.98, "band_gap_with_spin_orbit_eV": 3.98}, "ground_state": {"method": "r²SCAN+rVV10", "program": "dft", "energy_above_hull_meV_per_atom": 230, "band_gap_eV": 3.25, "magnetic_order": "none"}, "notes_on_the_results": {"notes": ["The conduction bands are as low at a point near k = (0.37, 0.07, −0.41), to within 0.01 eV.", "Spin–orbit coupling doesn't change the gap in r²SCAN on this structure, and so is taken not to change HSE06's."]}, "run_times": {"this_property": ["HSE06 single point with band energies (68 atoms, 8 k-points, bands at 5 k-points): 29 s on 32 vCPUs (Intel Xeon).", "r²SCAN single point, 2 runs (68 atoms): 13 s (18 k-points) and 39 s (64 k-points) on 16 vCPUs (Intel Xeon).", "r²SCAN single point with band energies, 3 runs (68 atoms, 18 k-points): from 24 s (bands at 25 k-points) to 63 s (bands at 96 k-points) on 16 vCPUs (Intel Xeon), summing to 2.5 min.", "r²SCAN+SOC single point with band energies (68 atoms, 18 k-points, with a search for the band edges over many further k-points): 89 s on 16 vCPUs (Intel Xeon).", "Together these used 93 vCPU-minutes.", "Of these, the runs added for a study of the band edges with spin–orbit coupling (methods run: r²SCAN, r²SCAN+SOC) used 77 vCPU-minutes.", "A calculation may also rest on runs that weren't added for it."]}}